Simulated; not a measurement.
{"formula": "La2ScIr4Si3", "space_group": "P-4m2", "property": "plasma frequency and Fermi velocity", "method": {"name": "r²SCAN", "program": "The DFT code and BoltzTraP2 26.3.1", "known_error": "In our tests on 28 metals, its plasma frequencies missed the measured ones by 13% in the median and were mostly too high, most of all in the magnets Fe and FeSn, at 1.7 and 2.6 times the measured."}, "notes": ["BoltzTraP2 interpolated the bands from 126 irreducible k-points. The sums over the Fermi surface are at 300 K, without spin–orbit coupling. The plasma frequency is Drude's, unscreened. All electrons are taken to have one mean free path λ, which isn't calculated. Correlations that make electrons heavier are left out."], "structure": {"cell": {"a": 4.158, "c": 10.644}, "sites": [["La", "2g", 0, 0.5, 0.2574], ["Sc", "1a", 0, 0, 0], ["Ir", "1c", 0.5, 0.5, 0.5], ["Ir", "1d", 0, 0, 0.5], ["Ir", "2g", 0, 0.5, 0.8506], ["Si", "1b", 0.5, 0.5, 0], ["Si", "2g", 0, 0.5, 0.6191]], "relaxed_in": "r²SCAN", "starting_structure": "a calculated one from the Alexandria database"}, "values": {"plasma_frequency_eV": 3.44, "rms_fermi_velocity_1e5_m_per_s": 4.22, "resistivity_times_mean_free_path_1e-16_ohm_m2": 18.4, "lowest_plasma_frequency_eV": 3.09, "highest_plasma_frequency_eV": 3.6, "resistivity_times_mean_free_path_along_best_axis_1e-16_ohm_m2": 16.1, "resistivity_times_mean_free_path_along_worst_axis_1e-16_ohm_m2": 25.9}, "ground_state": {"method": "r²SCAN", "program": "dft", "energy_above_hull_meV_per_atom": 38, "magnetic_order": "none"}, "notes_on_the_results": {"notes": ["The plasma frequency is 3.60 eV in the ab plane and 3.09 along c, with a root mean square of 3.44. On their own k-mesh, these sums have 0.47 states per eV and atom at the Fermi level.", "The resistivity times λ is 16.1 × 10⁻¹⁶ Ω m² in the ab plane and 25.9 along c, with a harmonic mean of 18.4."]}, "run_times": {"this_property": ["r²SCAN single point with band energies (10 atoms, 256 k-points, bands at 50 k-points): 21 s on 4 vCPUs (AMD EPYC).", "r²SCAN single point with band energies, 2 runs (10 atoms, 256 k-points): 13 s (bands at 126 k-points) and 27 s (bands at 320 k-points) on 16 vCPUs (AMD EPYC).", "BoltzTraP2, band interpolation and Boltzmann transport, 2 runs (10 atoms, 5 bands): 3 s (50 irreducible k-points) and 3 s (126 irreducible k-points) on 4 vCPUs (AMD EPYC).", "Together these used 12 vCPU-minutes."]}}